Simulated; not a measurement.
{"formula": "LiGa(NH2)4", "space_group": "P2_1/c", "property": "relaxed structure and formation energy", "method": {"name": "r²SCAN+rVV10", "program": "dft", "known_error": "On layered crystals in our tests, it missed measured formation enthalpies by 0.08 eV per atom and volumes by 1.9% on average. Its competing phases and elements may have used any of our builds. Put on one zero, their energies agreed within 0.13 meV per atom in nine of ten, but about one magnetic run in fifty ended in another state."}, "notes": ["The hull is built from a list of measured and predicted phases of these elements, in the same method. Most of those were relaxed by a learned potential and then loosely by DFT, which in a few left the potential's cell as it was.", "The formation energy leaves out zero-point energy, which matters with so much hydrogen, and in our tests those of compounds rich in N–H bonds lay 0.06 to 0.19 eV per atom below their measured enthalpies.", "A label such as N1 counts that element's sites, in the structure's order.", "The formation energy is relative to bcc Li, α-Ga, N₂ molecules and H₂ molecules.", "The gap in r²SCAN+rVV10 is typically 20 to 30% too narrow, by our tests."], "values": {"formation_energy_eV_per_atom": -0.484, "energy_above_hull_meV_per_atom": 0, "cohesive_energy_eV_per_atom": 3.52, "band_gap_eV": 3.69, "gap_is_direct": true, "least_direct_gap_eV": 3.69, "density_g_per_cm3": 2.01, "volume_Å3_per_atom": 8.29, "magnetic_order": "none", "dimensions_of_bonding": 2, "is_polar": false, "nearest_neighbours_Å": {"N–H": 1.02, "Ga–N": 1.92, "Li–N": 2.07}, "neighbours": {"Li": "4 N (1 at 2.07, 1 at 2.09 and 2 at 2.10 Å) [LiN₄ tetrahedron, angles 98 to 118°]", "Ga": "4 N (2 at 1.92 and 2 at 1.93 Å) [GaN₄ tetrahedron, angles 103 to 118°]", "N1, N2, N3 and N4": "2 H at 1.02 Å (105° apart), 1 Ga at 1.92 to 1.93 Å and 1 Li at 2.07 to 2.10 Å", "H1 and H8": "1 N at 1.02 Å, facing 1 N at 2.34 to 2.48 Å (N–H···N 158 to 173°)", "H2, H4, H6 and H7": "1 N at 1.02 Å, facing 1 N at 2.57 to 2.72 Å (N–H···N 146 to 152°)", "H3": "1 N at 1.02 Å, facing 1 N at 2.83 Å (N–H···N 132°, beyond van der Waals contact)", "H5": "1 N at 1.02 Å, facing 1 N at 3.02 Å (N–H···N 110°, beyond van der Waals contact)"}, "shortest_distances_of_other_pairs_Å": {"Li–Ga": 3.25}, "lowest_mixture_of_other_formulas": [{"formula": "NH3", "space_group": "P2_13", "share_of_atoms": 0.571, "formation_energy_eV_per_atom": -0.365, "structure_is_from": "the Materials Project"}, {"formula": "LiNH2", "space_group": "I-4", "share_of_atoms": 0.286, "formation_energy_eV_per_atom": -0.587, "structure_is_from": "the Materials Project"}, {"formula": "GaN", "space_group": "P6_3mc", "share_of_atoms": 0.143, "formation_energy_eV_per_atom": -0.713, "structure_is_from": "the Materials Project"}], "energy_above_that_mixture_meV_per_atom": -6}, "structure": {"cell": {"a": 5.716, "b": 12.02, "c": 8.6, "beta": 128.2}, "sites": [["Li", "4e", 0.139, 0.1776, 0.0047], ["Ga", "4e", 0.3417, 0.6612, 0.9752], ["N", "4e", 0.0096, 0.5845, 0.744], ["N", "4e", 0.1815, 0.6941, 0.453], ["N", "4e", 0.3352, 0.1671, 0.5393], ["N", "4e", 0.4967, 0.6043, 0.2314], ["H", "4e", 0.0277, 0.6792, 0.305], ["H", "4e", 0.0682, 0.5116, 0.7163], ["H", "4e", 0.1454, 0.0629, 0.739], ["H", "4e", 0.2146, 0.0954, 0.4885], ["H", "4e", 0.3351, 0.6325, 0.5041], ["H", "4e", 0.3411, 0.6179, 0.2515], ["H", "4e", 0.4787, 0.0203, 0.2632], ["H", "4e", 0.428, 0.1707, 0.6854]], "relaxed_in": "r²SCAN+rVV10", "before_relaxation": {"source": "a calculated one from the Materials Project", "space_group": "P2_1/c", "cell": {"a": 6.239, "b": 14.071, "c": 9.166, "beta": 130.71}, "sites": [["Li", "4e", 0.1652, 0.1868, 0.0213], ["Ga", "4e", 0.3214, 0.6728, 0.9648], ["N", "4e", 0.01, 0.6057, 0.7319], ["N", "4e", 0.1463, 0.709, 0.4476], ["N", "4e", 0.3787, 0.185, 0.5478], ["N", "4e", 0.4909, 0.6166, 0.2136], ["H", "4e", 0.0079, 0.6915, 0.3046], ["H", "4e", 0.0718, 0.5402, 0.7229], ["H", "4e", 0.1408, 0.091, 0.7581], ["H", "4e", 0.2569, 0.1248, 0.4855], ["H", "4e", 0.2924, 0.6552, 0.5126], ["H", "4e", 0.3396, 0.6193, 0.2263], ["H", "4e", 0.4771, 0.0453, 0.2883], ["H", "4e", 0.4809, 0.1771, 0.6909]]}}, "notes_on_the_results": {"notes": ["DFT reaches this structure both by itself and after a learned potential has taken the relaxation's first steps. No distortion of lower symmetry was looked for, except any that an order of spins or orbitals brings, so the crystal may be unstable against one.", "Through its 4 N, Li shares corners with 4 Ga. Through its 4 N, Ga shares corners with 4 Li.", "The strongest bonds, judged by their lengths, form layers, and the shortest contact between those is H–H at 2.16 Å. Between atoms other than H it is N–N at 3.51 Å.", "Another structure of this formula, one from the Materials Project in space group P2_1, lies 6 meV per atom above the crystal.", "The relaxed crystal is itself among the listed phases, one from OQMD.", "No moments survive from a start with parallel spins.", "The band gap is direct, at Γ."]}, "run_times": {"relaxation_and_ground_state": ["The learned potential PET-MAD, first guess at the structure, which DFT may not use (56 atoms): 31 s on 4 vCPUs (AMD EPYC).", "r²SCAN+rVV10 single point, 2 runs (56 atoms, spin-polarised): 11 s (24 k-points) and 14 s (16 k-points) on 16 vCPUs (AMD EPYC).", "r²SCAN+rVV10 relaxation, 4 runs (56 atoms): from 16 s (12 k-points, 9 steps) to 24 s (24 k-points, 10 steps) on 16 vCPUs (AMD EPYC), summing to 74 s.", "r²SCAN+rVV10 single point with band energies, 2 runs (56 atoms, 24 k-points): 8 s (bands at 5 k-points) and 16 s (bands at 80 k-points) on 16 vCPUs (AMD EPYC).", "Together these used 35 vCPU-minutes."]}}